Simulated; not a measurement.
{"material": "MoSeS on ZrSe₂", "family": "stacked monolayers of transition-metal dichalcogenides", "design": {"first": "ZrSe2", "second": "MoSeS"}, "what": "The band offsets of one monolayer on another. The barrier for an electron is the second sheet's conduction edge less the first's, and for a hole the first's valence edge less the second's. Where a sheet's two faces are of different elements, the one named last faces the other sheet. A polar sheet's free structure may be given either way up. No sheet's stability was tested. Structures are Cartesian, in Å.", "method": "Each free sheet is relaxed in r²SCAN+rVV10 within its structure type, after a rough relaxation in PBEsol. Its band edges against the vacuum are HSE06's, with r²SCAN's shift by spin–orbit coupling. A slightly strained common cell, relaxed in r²SCAN+rVV10, adds the dipole that joining makes. It stands for a twisted or incommensurate stack, on which the spacing and binding depend. The sheets' mixing of states and screening of each other are left out, as are excitons, and an alloy is one ordered cell. All is in VASP, without spin polarisation.", "check_against_measurements": {"summary": "Five measured barriers for electrons, all between dichalcogenides of Mo, W or Pt, were missed by 0.07 eV on average, and the difference between two that share a sheet by 0.13 eV, against 0.29 for predicting no change. Three are differences of excitons' energies that neglect their binding, so are probably too small (Baranowski 2017, Catanzaro 2023, Zhao 2024), one is converted from a valence offset (Li 2021, with Goryca 2019's gaps), and the only one from tunnelling spectra was missed by 0.26 eV (Zhang 2025). No polar sheet, no sheet of Zr, Hf or Pd, and no gap or binding energy was checked.", "properties": {"barrier for electrons": {"bar": "missed, with only five measured junctions and four independent changes, where it asks for six of each (their error in a change was 0.13 eV, against 0.29 for predicting none)", "least_change_taken_as_resolved": "0.3 eV"}}, "failed": {"barrier for holes": "an error in a change of 1.12 eV, against a bar of 0.35 and 1.07 for predicting no change, mostly through three doubtful measurements among nine"}}, "first": {"name": "ZrSe2", "formula": "ZrSe2", "structure_type": "octahedra, like CdI₂", "edges_against_the_facing_vacuum_eV": {"r2SCAN": {"valence": -5.984, "conduction": -5.126}, "HSE06": {"valence": -6.212, "conduction": -4.981}, "HSE06_with_spin_orbit_shift": {"valence": -6.053, "conduction": -4.978}}, "edges_in_this_cell's_zone": ["Γ", "M"], "gap_eV": 1.075, "least_direct_gap_eV": 1.757, "vacuum_rise_from_far_to_facing_side_eV": -0.0, "before_relaxing": {"symbols": ["Se", "Zr", "Se"], "cell": [[3.8896, 0.0, 0.0], [-1.9448, 3.368492, 0.0], [0.0, 0.0, 17.069465]], "positions": [[0.0, 2.245662, 7.0], [0.0, 0.0, 8.534733], [1.9448, 1.122831, 10.069465]]}, "relaxed": {"symbols": ["Se", "Zr", "Se"], "cell": [[3.796468, 0.0, 0.0], [-1.898234, 3.287837, 0.0], [0.0, 0.0, 17.132523]], "positions": [[-0.0, 2.191892, 7.0], [-0.0, 0.0, 8.566262], [1.898234, 1.095946, 10.132523]]}}, "second": {"name": "MoSeS", "formula": "MoSeS", "structure_type": "trigonal prisms, like MoS₂", "edges_against_the_facing_vacuum_eV": {"r2SCAN": {"valence": -6.197, "conduction": -4.538}, "HSE06": {"valence": -6.444, "conduction": -4.41}, "HSE06_with_spin_orbit_shift": {"valence": -6.354, "conduction": -4.416}}, "edges_in_this_cell's_zone": ["K", "K"], "gap_eV": 1.938, "least_direct_gap_eV": 1.938, "vacuum_rise_from_far_to_facing_side_eV": 0.748, "before_relaxing": {"symbols": ["S", "Mo", "Se"], "cell": [[3.1571, 0.0, 0.0], [-1.57855, 2.734129, 0.0], [0.0, 0.0, 17.374148]], "positions": [[-0.0, 1.822753, 7.0], [0.0, 0.0, 8.576602], [-0.0, 1.822753, 10.374148]]}, "relaxed": {"symbols": ["S", "Mo", "Se"], "cell": [[3.239897, 0.0, 0.0], [-1.619949, 2.805833, 0.0], [0.0, 0.0, 17.215508]], "positions": [[-0.0, 1.870555, 7.0], [-0.0, 0.0, 8.522285], [-0.0, 1.870555, 10.215508]]}}, "alignment": "type I, with both carriers lowest in ZrSe₂", "barriers_from_first_into_second_eV": {"electron": 0.544, "hole": 0.319}, "stack": {"principal_strains": [[-0.0073, -0.0073], [0.0074, 0.0074]], "spacing_A": 3.361, "rigid_binding_meV_per_A2": 15.64, "rise_of_second_sheet_by_the_dipole_eV": -0.018, "before_relaxing": {"symbols": ["Se", "Zr", "Se", "Se", "Zr", "Se", "Se", "Zr", "Se", "S", "Mo", "Se", "S", "Mo", "Se", "S", "Mo", "Se", "S", "Mo", "Se"], "cell": [[6.52791, 0.0, 0.0], [-3.263955, 5.653336, 0.0], [0.0, 0.0, 23.687031]], "positions": [[2.175971, 3.768891, 7.0], [0.0, 3.768891, 8.566262], [1.087985, 1.884445, 10.132523], [2.175971, 0.0, 7.0], [0.0, 0.0, 8.566262], [-2.17597, 3.768891, 10.132523], [-1.087984, 1.884445, 7.0], [3.263955, 1.884445, 8.566262], [4.35194, -0.0, 10.132523], [0.31, 2.054445, 13.471523], [-1.321977, 2.996668, 14.993808], [0.31, 2.054445, 16.687031], [3.573955, 2.054445, 13.471523], [1.941978, 2.996668, 14.993808], [3.573955, 2.054445, 16.687031], [-1.321978, 4.881113, 13.471523], [0.31, 0.17, 14.993808], [-1.321978, 4.881113, 16.687031], [1.941977, 4.881113, 13.471523], [3.573955, 0.17, 14.993808], [1.941977, 4.881113, 16.687031]]}, "relaxed": {"symbols": ["Se", "Zr", "Se", "Se", "Zr", "Se", "Se", "Zr", "Se", "S", "Mo", "Se", "S", "Mo", "Se", "S", "Mo", "Se", "S", "Mo", "Se"], "cell": [[6.52791, 0.0, 0.0], [-3.263955, 5.653336, 0.0], [0.0, 0.0, 23.718956]], "positions": [[2.175917, 3.769673, 7.000461], [-0.000136, 3.769189, 8.582391], [1.092523, 1.883188, 10.154554], [2.175642, -0.001307, 7.0], [0.000113, -0.000304, 8.584393], [-2.1771, 3.767725, 10.162329], [-1.087898, 1.884397, 7.000768], [3.263883, 1.884116, 8.578839], [4.348403, 0.001947, 10.159557], [0.3039, 2.055807, 13.52595], [-1.324044, 2.998219, 15.033515], [0.309825, 2.054731, 16.718956], [3.573129, 2.053411, 13.514624], [1.941894, 2.995351, 15.033671], [3.574196, 2.054512, 16.718041], [-1.318754, 4.884844, 13.51699], [0.310545, 0.169845, 15.033668], [-1.32139, 4.881735, 16.718175], [1.944822, 4.877443, 13.520535], [3.575506, 0.170116, 15.032927], [1.942756, 4.880936, 16.718444]]}}, "run_times": ["r²SCAN+rVV10 relaxation of a free sheet in VASP, on 8×8 k-points (3 atoms): 303 s on 16 vCPUs (Intel Xeon).", "r²SCAN and HSE06 bands of a free sheet in VASP, on 12×12 k-points (3 atoms): 206 s on 16 vCPUs (AMD EPYC).", "r²SCAN bands of a free sheet with spin–orbit coupling in VASP, on 24×24 k-points (3 atoms): 168 s on 16 vCPUs (AMD EPYC).", "r²SCAN+rVV10 relaxation of a free sheet in VASP, on 10×10 k-points (3 atoms): 259 s on 16 vCPUs (AMD EPYC).", "r²SCAN and HSE06 bands of a free sheet in VASP, on 18×18 k-points (3 atoms): 279 s on 16 vCPUs (Intel Xeon).", "r²SCAN bands of a free sheet with spin–orbit coupling in VASP, on 36×36 k-points (3 atoms): 435 s on 16 vCPUs (Intel Xeon).", "r²SCAN+rVV10 search for the stack's spacing in VASP, on 4×4 k-points (21 atoms): 469 s on 16 vCPUs (AMD EPYC).", "r²SCAN+rVV10 relaxation of the stack in VASP, on 4×4 k-points (21 atoms): 730 s on 16 vCPUs (AMD EPYC).", "r²SCAN+rVV10 energy and dipole of the stack in VASP, on 4×4 k-points (21 atoms): 259 s on 16 vCPUs (Intel Xeon).", "r²SCAN+rVV10 energy and dipole of the stack's lower sheet in VASP, on 4×4 k-points (9 atoms): 204 s on 16 vCPUs (AMD EPYC).", "r²SCAN+rVV10 energy and dipole of the stack's upper sheet in VASP, on 4×4 k-points (12 atoms): 208 s on 16 vCPUs (Intel Xeon)."]}